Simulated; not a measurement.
{"property": "core-level binding energies and their shifts (XPS)", "surface": "Ru(0001), with a quarter layer of O in hcp hollows (2×2)", "species": "What this step leaves on the surface.", "step": "Dissociative adsorption, on Ru(0001), with a quarter layer of O in hcp hollows (2×2): RuCp₂ dissociates at a C–H bond of a ring", "equation": "RuCp₂ → C₁₀H₉Ru* + H*", "notation": "A star marks what is bound to the surface. Cp is cyclopentadienyl.", "molecules": ["RuCp₂, bis(cyclopentadienyl)ruthenium"], "structure_from": "r²SCAN+rVV10 in our DFT code relaxed it, after a search with a learned potential. In that functional the step's energy is -1.28 eV, where a negative one is downhill. That doesn't show that the step occurs, and the product may have lower forms.", "series": ["Core levels after a step on several surfaces: RuCp₂ dissociates at a C–H bond of a ring, changing the surface"], "slab": "The slab was cut from the bulk crystal, with 4 atomic layers. The lowest 2 are held at the bulk's places. Here its cell has 65 Ru, 4 O, 10 C and 10 H in all, on 1.01 nm², which makes 0.99 of the added species per nm².", "definition": "A binding energy is the energy that takes one electron out of that atom's core shell, with the other electrons relaxed and the nuclei held, as in the main line of an X-ray photoelectron spectrum (XPS). It counts from the Fermi level. For a shift from a gas, the clean face's work function is added. A shift is this line less the other, so that a positive one is a higher binding energy. Its initial-state part is the change in the depth of the shell's Kohn–Sham level without a hole, and its final-state part is the rest, which is negative where the hole is better screened. Satellites, multiplets and vibrations are left out.", "method": "Plane-wave PAW DFT in VASP 6.6.1, in r²SCAN, RPBE and PBEsol, all on that one structure, with a cutoff of 450 eV, real-space projectors, Gaussian smearing of 0.15 eV, a shifted 3×3 mesh, and the Coulomb kernel cut off across the vacuum. The PAW files are Ru, O, C and H. Each energy is the difference of two self-consistent total energies, with and without the hole (ΔSCF). The hole is spherical and has no spin, and the rest of the core is frozen. The runs have no spin. The electron goes to the Fermi level. Our own classical correction, for a charge and its mirror image with the calculated dipole, takes out the repulsion of the hole's periodic images. Charges are Bader's, from critic2, and count the hole's own. They're only a rough guide to a shift, since a hole makes its atom's basin swell, and the border between two atoms of one element moves easily. So a species' gain of Bader electrons overstates what the hole draws from the slab, most of all where its atom is bonded to the surface. A bond here is a distance within about 0.4 Å of the sum of two covalent radii.", "scale": "The calculation gives only differences, so each functional is made to match one measured line of each element, which no shift depends on: Ru 3d5/2 at 280 eV from the Fermi level in ruthenium (as given by the X-Ray Data Booklet); C 1s at 290.84 eV in CH4 gas (as given by Wang and Chong, 2025).", "known_errors": "Our lab check was on faces of metals, clean and with atoms or small molecules. r²SCAN missed 19 measured shifts of the substrate's own top atoms by 0.07 eV on average, or 20% of their mean size (RPBE by 0.06 eV and PBEsol by 0.06 eV), and by 0.1 at most, and had the right sign in 15 of the 15 of 0.2 eV or more. It missed 34 binding energies by 0.20 eV on average, or 0.05% (RPBE by 0.26 eV and PBEsol by 0.27 eV), and by 0.7 at most. In a change of those from one species or surface to another it missed by 0.29 eV, or 23% of the changes' mean size. That met our own marks. It had no case like this one, with such a species on this sort of substrate, so these values' errors may be larger. A transition metal's own line in a compound is less sure: r²SCAN missed 6 measured shifts of Ti, Cr, Fe and Co between gases by 0.45 eV on average, or 18% (HSE06 by 0.30 eV). On the molecules by which we chose the PAW files, r²SCAN's shifts differed on average from those of all-electron PySCF, whose whole core relaxes, by 0.34 eV for Ru (5%; 3 molecules; 0.07 eV in the final-state part alone) and 0.05 eV for C (1%; 10 molecules; 0.03 eV in the final-state part alone). In tests on Al, Cu or Ru, a line moved by 0.02 eV on average and 0.07 at most with the holes twice as far apart, at the same coverage (6 holes, in PBEsol); by 0.01 eV on average and 0.02 at most with a finer k-mesh (6 holes, in PBEsol); by 0.04 eV on average and 0.14 at most with a cutoff of 600 eV and exact projectors (6 holes, in r²SCAN). At the top of a tall species the holes' distance moved one by 0.11 eV. No thicker slab of a metal was tested. No shift of a surface species from a free molecule was checked against measurements, and such a one also has the error of the face's vacuum level. The lines are for this coverage, and include the field of the species in the other cells. In three PBEsol tests outside metals, a quarter of the coverage moved a line by 0.14 to 0.37 eV, or 14 to 27% of the species' change to the vacuum level. A line also depends on its structure: bonds 0.02 Å shorter moved one molecule's Hf 4f by 0.22 eV.", "not_calculated": "The lines of 1 further sort of atom in or beside the species.", "substrate": {"about": "Its own lines are of a hole in a supercell of 96 atoms of the bulk crystal, at the slab's calculated lattice. The scales' crystals have lattices of their own, so even a pure metal's line can differ a little from the one that sets its scale.", "binding_energy_eV": {"Ru 3d5/2": {"r²SCAN": 279.99, "RPBE": 280.0, "PBEsol": 279.99}}, "clean_face's_work_function_eV": {"r²SCAN": 5.21, "RPBE": 5.02, "PBEsol": 5.3}, "work_function_with_the_species_in_r²SCAN_eV": 3.98}, "lines": [{"line": "Ru 3d5/2", "atom": "Ru1", "which_is": "Ru in C10H9Ru, bonded to 10 C", "atoms_like_it_with_itself": 1, "bond_lengths_ang": {"C": "2.15 to 2.20"}, "height_over_the_clean_face's_outermost_heavy_atom_ang": 2.7, "binding_energy_eV": {"r²SCAN": 280.1, "RPBE": 280.07, "PBEsol": 280.0}, "shifts": [{"from": "the substrate's own line", "eV": {"r²SCAN": 0.1, "RPBE": 0.08, "PBEsol": 0.01}, "initial-state_part_in_r²SCAN_eV": -1.05, "final-state_part_in_r²SCAN_eV": 1.15}, {"from": "free RuCp2's Ru bonded to 10 C", "eV": {"r²SCAN": -0.46, "RPBE": -0.57, "PBEsol": -0.41}, "initial-state_part_in_r²SCAN_eV": 1.63, "final-state_part_in_r²SCAN_eV": -2.09}], "in_r²SCAN": {"bader_charge_without_and_with_the_hole_e": [0.65, 0.38], "species'_gain_of_bader_electrons_with_the_hole": 0.69, "correction_for_the_hole's_images_already_included_eV": -0.05}}, {"line": "C 1s", "atom": "C2", "which_is": "C in C10H9Ru, bonded to 2 C and Ru, and to 3 Ru of the surface", "atoms_like_it_with_itself": 1, "bond_lengths_ang": {"C": [1.47, 1.47], "Ru": [2.19], "surface Ru": [2.07, 2.32, 2.56]}, "height_over_the_clean_face's_outermost_heavy_atom_ang": 0.7, "binding_energy_eV": {"r²SCAN": 284.31, "RPBE": 284.41, "PBEsol": 284.57}, "shifts": [{"from": "free RuCp2's C bonded to H, 2 C and Ru", "eV": {"r²SCAN": -0.57, "RPBE": -0.58, "PBEsol": -0.34}, "initial-state_part_in_r²SCAN_eV": 2.17, "final-state_part_in_r²SCAN_eV": -2.74}], "in_r²SCAN": {"bader_charge_without_and_with_the_hole_e": [-0.33, -1.05], "species'_gain_of_bader_electrons_with_the_hole": 0.79, "correction_for_the_hole's_images_already_included_eV": -0.02}}, {"line": "C 1s", "atom": "C3", "which_is": "C in C10H9Ru, bonded to H, 2 C and Ru, and to Ru of the surface", "atoms_like_it_with_itself": 1, "bond_lengths_ang": {"H": [1.09], "C": [1.43, 1.47], "Ru": [2.17], "surface Ru": [2.49]}, "height_over_the_clean_face's_outermost_heavy_atom_ang": 1.3, "binding_energy_eV": {"r²SCAN": 284.34, "RPBE": 284.38, "PBEsol": 284.47}, "shifts": [{"from": "free RuCp2's C bonded to H, 2 C and Ru", "eV": {"r²SCAN": -0.54, "RPBE": -0.61, "PBEsol": -0.45}, "initial-state_part_in_r²SCAN_eV": 1.71, "final-state_part_in_r²SCAN_eV": -2.25}], "in_r²SCAN": {"bader_charge_without_and_with_the_hole_e": [-0.24, -1.24], "species'_gain_of_bader_electrons_with_the_hole": 0.62, "correction_for_the_hole's_images_already_included_eV": -0.04}}, {"line": "C 1s", "atom": "C4", "which_is": "C in C10H9Ru, bonded to H, 2 C and Ru", "atoms_like_it_with_itself": 8, "bond_lengths_ang": {"H": [1.08], "C": [1.43, 1.43], "Ru": [2.18]}, "height_over_the_clean_face's_outermost_heavy_atom_ang": 4.3, "doubt": "With a hole in every cell the work function is under 2 eV, so the species probably draws too many electrons. In one such test, putting the holes twice as far apart cut those by 30%, and the line by 0.11 eV. The hole draws much of an electron from the slab, although it lies over 4 Å above the surface. That state may be weak in a spectrum, whose main line would then lie higher.", "binding_energy_eV": {"r²SCAN": 284.75, "RPBE": 284.79, "PBEsol": 284.83}, "shifts": [{"from": "free RuCp2's C bonded to H, 2 C and Ru", "eV": {"r²SCAN": -0.13, "RPBE": -0.21, "PBEsol": -0.09}, "initial-state_part_in_r²SCAN_eV": 1.44, "final-state_part_in_r²SCAN_eV": -1.57}], "in_r²SCAN": {"bader_charge_without_and_with_the_hole_e": [-0.14, -1.22], "species'_gain_of_bader_electrons_with_the_hole": 0.57, "range_of_the_like_atoms'_initial-state_shifts_from_this_one_eV": [-0.11, 0.23], "correction_for_the_hole's_images_already_included_eV": -0.19}}, {"line": "Ru 3d5/2", "atom": "Ru5", "which_is": "surface Ru bonded to H, O and 9 Ru, and to C of the species", "atoms_like_it_with_itself": 1, "bond_lengths_ang": {"H": [1.84], "O": [2.06], "Ru": "2.59 to 2.85", "species C": [2.07]}, "height_over_the_clean_face's_outermost_heavy_atom_ang": -1.0, "binding_energy_eV": {"r²SCAN": 280.24, "RPBE": 280.22, "PBEsol": 280.21}, "shifts": [{"from": "the substrate's own line", "eV": {"r²SCAN": 0.25, "RPBE": 0.23, "PBEsol": 0.21}, "initial-state_part_in_r²SCAN_eV": 0.24, "final-state_part_in_r²SCAN_eV": 0.01}], "in_r²SCAN": {"bader_charge_without_and_with_the_hole_e": [0.39, 0.05], "correction_for_the_hole's_images_already_included_eV": 0.0}}, {"line": "Ru 3d5/2", "atom": "Ru6", "which_is": "surface Ru bonded to H, O and 9 Ru", "atoms_like_it_with_itself": 1, "bond_lengths_ang": {"H": [1.94], "O": [2.01], "Ru": "2.58 to 2.81"}, "height_over_the_clean_face's_outermost_heavy_atom_ang": -1.1, "binding_energy_eV": {"r²SCAN": 279.98, "RPBE": 279.97, "PBEsol": 279.97}, "shifts": [{"from": "the substrate's own line", "eV": {"r²SCAN": -0.02, "RPBE": -0.02, "PBEsol": -0.02}, "initial-state_part_in_r²SCAN_eV": 0.07, "final-state_part_in_r²SCAN_eV": -0.09}], "in_r²SCAN": {"bader_charge_without_and_with_the_hole_e": [0.27, -0.05], "correction_for_the_hole's_images_already_included_eV": 0.0}}, {"line": "Ru 3d5/2", "atom": "Ru7", "which_is": "surface Ru bonded to 9 Ru, and to 2 C of the species", "atoms_like_it_with_itself": 1, "bond_lengths_ang": {"Ru": "2.57 to 2.73", "species C": [2.49, 2.56]}, "height_over_the_clean_face's_outermost_heavy_atom_ang": -1.2, "binding_energy_eV": {"r²SCAN": 279.57, "RPBE": 279.6, "PBEsol": 279.63}, "shifts": [{"from": "the substrate's own line", "eV": {"r²SCAN": -0.43, "RPBE": -0.39, "PBEsol": -0.36}, "initial-state_part_in_r²SCAN_eV": -0.37, "final-state_part_in_r²SCAN_eV": -0.06}], "in_r²SCAN": {"bader_charge_without_and_with_the_hole_e": [0.09, -0.2], "correction_for_the_hole's_images_already_included_eV": 0.0}}, {"line": "Ru 3d5/2", "atom": "Ru8", "which_is": "surface Ru bonded to O and 9 Ru, and to C of the species", "atoms_like_it_with_itself": 1, "bond_lengths_ang": {"O": [2.03], "Ru": "2.59 to 2.87", "species C": [2.32]}, "height_over_the_clean_face's_outermost_heavy_atom_ang": -1.1, "binding_energy_eV": {"r²SCAN": 280.16, "RPBE": 280.15, "PBEsol": 280.16}, "shifts": [{"from": "the substrate's own line", "eV": {"r²SCAN": 0.17, "RPBE": 0.16, "PBEsol": 0.17}, "initial-state_part_in_r²SCAN_eV": 0.22, "final-state_part_in_r²SCAN_eV": -0.05}], "in_r²SCAN": {"bader_charge_without_and_with_the_hole_e": [0.31, -0.01], "correction_for_the_hole's_images_already_included_eV": 0.0}}], "agreement_of_the_functionals": {"shifts_whose_sign_they_agree_on": 6, "shifts_whose_sign_they_disagree_on": 0, "other_shifts_within_0.1_eV_of_zero_in_one_or_more": 3, "their_mean_span": "0.10 eV, or 34% of the shifts' mean size"}, "clean_face's_top_atoms'_binding_energies_in_r²SCAN_eV": ["Ru bonded to O and 9 Ru, 1.1 Å deep: 280.10", "Ru bonded to 9 Ru, 1.2 Å deep: 279.49", "Ru bonded to 12 Ru, 3.2 Å deep: 280.20"], "structure": {"about": "In Å, with z along the outward normal. The atoms with lines are numbered, and the rest of the species and the slab's nearest atoms follow.", "cell_ang": [[10.788, 0.0, 0.0], [-5.394, 9.343, 0.0], [0.0, 0.0, 23.0]], "atoms": ["Ru1 0.00 0.00 0.00", "C2 -0.45 0.67 -2.04", "C3 -1.63 0.02 -1.43", "C4 0.10 -1.43 1.64", "Ru5 0.61 -0.05 -3.66", "Ru6 1.95 2.22 -3.83", "Ru7 -2.06 -0.10 -3.88", "Ru8 -0.65 2.21 -3.77", "C -0.16 1.81 -1.15", "C -1.15 1.87 -0.13", "C -2.04 0.78 -0.29", "H 0.68 2.48 -1.25", "H -1.20 2.62 0.65", "H -2.88 0.54 0.34", "H -2.03 -0.96 -1.69", "C 1.82 -1.21 0.11", "C 0.70 -2.02 0.48", "C 0.85 -0.26 1.98", "C 1.91 -0.13 1.04", "H 2.45 -1.38 -0.74", "H 0.35 -2.89 -0.04", "H -0.77 -1.80 2.16", "H 0.64 0.40 2.81", "H 2.65 0.66 1.02", "H 2.09 0.60 -2.78", "O 3.36 3.05 -2.66", "O -2.16 3.07 -2.71", "O 0.62 -1.85 -2.65", "Ru -0.67 0.67 -5.91", "Ru -3.43 0.67 -5.91", "Ru 0.63 2.97 -5.92", "Ru -2.06 -1.69 -5.91", "Ru 1.96 0.66 -5.92", "Ru 3.32 3.00 -5.97", "Ru 0.63 4.56 -3.92", "Ru -3.52 2.18 -3.83", "Ru -2.06 3.00 -5.95", "Ru -3.34 -2.50 -3.83", "Ru -4.78 -0.03 -3.82", "Ru -0.79 -2.53 -3.84", "Ru 3.35 -0.13 -3.90", "Ru 3.32 4.65 -3.82", "Ru 4.75 2.17 -3.82", "Ru 0.64 -1.67 -5.97", "Ru -2.07 4.67 -3.83", "Ru 2.06 -2.50 -3.83", "O -4.76 -1.67 -2.68"]}, "run_times": ["the ground state of a slab in VASP, in PBEsol and then RPBE and then r²SCAN (89 atoms): 1,861 s on 16 vCPUs (AMD EPYC).", "a core hole of a slab in VASP, in PBEsol and then RPBE and then r²SCAN, 8 runs (89 atoms): 1,413 to 3,898 s each on 16 vCPUs (AMD EPYC, Intel Xeon)."]}